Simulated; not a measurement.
{"formula": "WMnPt6", "space_group": "P4/mmm", "property": "plasma frequency and Fermi velocity", "method": {"name": "r²SCAN", "program": "The DFT code and BoltzTraP2 26.3.1", "known_error": "In our tests on 28 metals, its plasma frequencies missed the measured ones by 13% in the median and were mostly too high, most of all in the magnets Fe and FeSn, at 1.7 and 2.6 times the measured."}, "notes": ["The sums over the Fermi surface are at 300 K, without spin–orbit coupling. The plasma frequency is Drude's, unscreened. All electrons are taken to have one mean free path λ, which isn't calculated. Correlations that make electrons heavier are left out.", "These are the figures of the magnetic order that is given, and can change much with that order.", "The remaining notes are on the crystal's structure and ground state.", "r²SCAN can give a metal moments that are too large, or that the real one lacks, and can choose the wrong order."], "caution": "Some of these results are doubtful; see the notes after them.", "structure": {"cell": {"a": 3.936, "c": 7.84}, "sites": [["W", "1a", 0, 0, 0], ["Mn", "1b", 0, 0, 0.5], ["Pt", "1c", 0.5, 0.5, 0], ["Pt", "1d", 0.5, 0.5, 0.5], ["Pt", "4i", 0, 0.5, 0.2433]], "relaxed_in": "r²SCAN", "starting_structure": "a calculated one, made by putting other elements into a structure from the Materials Project or the Crystallography Open Database and relaxing it with the learned potential PET-OMat"}, "values": {"plasma_frequency_eV": 2.63, "rms_fermi_velocity_1e5_m_per_s": 2.67, "resistivity_times_mean_free_path_1e-16_ohm_m2": 21.9, "lowest_plasma_frequency_eV": 2.13, "highest_plasma_frequency_eV": 2.84, "resistivity_times_mean_free_path_along_best_axis_1e-16_ohm_m2": 18.5, "resistivity_times_mean_free_path_along_worst_axis_1e-16_ohm_m2": 34.5}, "ground_state": {"method": "r²SCAN", "program": "dft", "energy_above_hull_meV_per_atom": 11, "magnetic_order": "antiferromagnetic"}, "notes_on_the_results": {"notes": ["The plasma frequency is 2.84 eV in the ab plane and 2.13 along c, with a root mean square of 2.63. On their own k-mesh, these sums have 0.56 states per eV and atom at the Fermi level.", "The resistivity times λ is 18.5 × 10⁻¹⁶ Ω m² in the ab plane and 34.5 along c, with a harmonic mean of 21.9.", "A check of the slopes at some points suggests that the interpolation makes the plasma frequency about 3% too low."]}, "run_times": {"this_property": ["r²SCAN single point with band energies, 80 runs (16 atoms, 400 k-points, spin-polarised): from 38 s (bands at 63 k-points) to 2.4 min (bands at 361 k-points) on 16 vCPUs, summing to 2.0 h.", "BoltzTraP2, band interpolation and Boltzmann transport, 5 runs (16 atoms, 20 bands): from 5 s (63 irreducible k-points) to 50 s (2,556 irreducible k-points) on 4 vCPUs (AMD EPYC), summing to 76 s.", "BoltzTraP2, band interpolation and Boltzmann transport, 2 runs (16 atoms, 20 bands): 3.0 min (7,061 irreducible k-points) and 14 min (14,438 irreducible k-points) on 32 vCPUs (Intel Xeon).", "Together these used 41 vCPU-hours."]}}